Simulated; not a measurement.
{"formula": "DyCuS2", "space_group": "Pnma", "property": "Bader charges", "method": {"name": "r²SCAN, with Bader's analysis of the density", "program": "our DFT code", "known_error": "In our tests on ten compounds of lanthanides with 4f in the core, our DFT code's charge on the lanthanide was 0.03 to 0.08 e higher than VASP's, and no other element's differed by more."}, "notes": ["A Bader charge is not an oxidation state: in a salt it's usually smaller, and in an alloy it also counts how the atoms share the space.", "Our own script averages the atoms' charges, and gives any maximum of the density on a bond between two like atoms of a non-metal or metalloid to those atoms.", "The remaining notes are on the crystal's structure and ground state.", "Dy is calculated as trivalent, with its 4f electrons held in the core, so their moment and levels are left out. Its PAW file is pslibrary's, regenerated with an added f projector that was set by agreement with VASP.", "r²SCAN puts Cu's and Ag's filled d levels too high, so such a compound's gap is typically 0.6 to 1.1 eV too narrow, and can close."], "values": {"mean_charges_e": {"Dy": 1.94, "Cu": 0.49, "S": -1.22}, "mean_basin_volumes_Å3": {"Dy": 15.5, "Cu": 13.3, "S": 26.8}}, "structure": {"cell": {"a": 13.416, "b": 3.94, "c": 6.238}, "sites": [["Dy", "4c", 0.1342, 0.25, 0.0013], ["Cu", "4c", 0.4567, 0.25, 0.124], ["S", "4c", 0.2973, 0.25, 0.2565], ["S", "4c", 0.4607, 0.25, 0.7467]], "relaxed_in": "r²SCAN", "starting_structure": "a measured one from the Crystallography Open Database"}, "ground_state": {"method": "r²SCAN", "program": "our DFT code", "energy_above_hull_meV_per_atom": 0, "magnetic_order_without_4f_moments": "none"}, "run_times": {"this_property": ["Our DFT code, r²SCAN single point with Bader charges (16 atoms, 112 k-points): 39 s on 4 vCPUs (AMD EPYC)."]}}